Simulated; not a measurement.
{"formula": "NH4F", "space_group": "P6_3mc", "property": "electric field gradients and quadrupole couplings", "method": {"name": "r²SCAN+rVV10", "program": "dft", "known_error": "In our tests on 74 crystals, 83 quadrupole couplings of various elements lay typically 10% from the measured ones, and within 25% four times in five, though small ones can be far off."}, "notes": ["The gradients are for atoms at rest. Vzz is the tensor's principal value of largest size. A coupling is the size of eQVzz/h, for the isotope's tabulated quadrupole moment Q (Stone, IAEA, INDC(NDS)-0833, 2021). A site's number counts its element's sites in the structure's order.", "Our tests had no ²H, and no ¹⁴N in a molecule. Where water or a CH₃, NH₃ or NH₄ group turns, a measured coupling is an average, and can be far smaller.", "The remaining notes are on the crystal's structure and ground state.", "A real form can lie above another if it is made at high pressure or temperature. DFT can also misrank two forms, as r²SCAN puts rutile above anatase, and hcp Co above bcc.", "In a crystal of molecules, the gap in r²SCAN+rVV10 was typically 35 to 45% narrower than by G₀W₀ in our tests."], "caution": "The crystal's structure or ground state is in some doubt; see the notes after the results.", "structure": {"cell": {"a": 4.42, "c": 7.123}, "sites": [["N", "2b", "1/3", "2/3", 0], ["H", "2b", "1/3", "2/3", 0.1462], ["H", "6c", 0.4617, 0.5383, 0.9517], ["F", "2b", "1/3", "2/3", 0.3781]], "relaxed_in": "r²SCAN+rVV10", "starting_structure": "a measured one, of the deuterated compound, from the Crystallography Open Database"}, "values": {"sites": {"N": {"Vzz_1e21_V_per_m2": -0.014, "asymmetry": 0.0, "Vzz_axis": "along c (towards a neighbouring H)", "isotope": "14N", "quadrupole_coupling_size_MHz": 0.0069, "highest_NQR_line_MHz": 0.0052}, "H1": {"Vzz_1e21_V_per_m2": 2.4, "asymmetry": 0.0, "isotope": "2H", "quadrupole_coupling_size_MHz": 0.166, "highest_NQR_line_MHz": 0.124}, "H2": {"Vzz_1e21_V_per_m2": 2.41, "asymmetry": 0.0, "isotope": "2H", "quadrupole_coupling_size_MHz": 0.166, "highest_NQR_line_MHz": 0.125}, "F": {"Vzz_1e21_V_per_m2": -0.073, "asymmetry": 0.0}}}, "ground_state": {"method": "r²SCAN+rVV10", "program": "dft", "energy_above_hull_meV_per_atom": 11, "magnetic_order": "none"}, "notes_on_the_results": {"notes": ["By Löwdin's projections, N's p orbital along the axis of Vzz holds 1.43 electrons, and the two across it 1.43 each on average. These counts move charge from anions to cations, so they compare only between sites with like neighbours, and to about 0.03 electron. In our tests an imbalance of under 0.2 electron followed the gradient poorly.", "The remaining notes are on the crystal's structure and ground state.", "The crystal lies 11 meV per atom above another structure of this formula, one from our own calculations in space group P-43m."]}, "run_times": {"this_property": ["r²SCAN+rVV10 single point with electric field gradients (12 atoms, 486 k-points): 8 s on 4 vCPUs (Intel Xeon).", "r²SCAN+rVV10 single point (12 atoms, 486 k-points): 12 s on 4 vCPUs (Intel Xeon).", "Together these used 80 vCPU-seconds."]}}